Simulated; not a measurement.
{"subject": "GaN with Se on 6.25% of the N sites (2.7×10²¹ cm⁻³)", "series": ["Dopants on 6.25% of the N sites of GaN (2.7×10²¹ cm⁻³)", "Se on N in GaN"], "host": {"name": "GaN", "space_group": "P6_3mc", "conventional_vectors_ang": {"a": [1.592, 2.757, 0.0], "b": [1.592, -2.757, 0.0], "c": [0.0, 0.0, -5.184]}, "about": "Its lattice was relaxed beforehand in our DFT code, with r²SCAN.", "conduction_edge_at": "Γ", "valence_edge_at": "Γ"}, "cell": {"about": "One neutral dopant in a periodic cell with the undoped lattice, so the dopants form an ordered array, all of them substitutional, with no pairs, clusters or compensating defects. It doesn't show whether so much can be dissolved, or how much of it would be active in a real sample. In particular, one neutral dopant can't form a negative DX centre by taking another's electron.", "formula": "Ga16N15Se", "nearest_dopants_apart_ang": 6.4, "vectors_ang": [[3.184, -5.515, 0.0], [-3.184, -5.515, 0.0], [0.0, 0.0, -10.369]]}, "structure": {"method": "r²SCAN in VASP 6.6.1 (our patched build), on a k-mesh of 4×4×4, shifted off Γ, with our own optimiser. PBEsol first relaxed 6 starts with no symmetry in a cell of 72 atoms: the dopant on its site, with its neighbours moved out or in, with a bond broken in either of two ways, and shaken. r²SCAN then relaxed the lowest few there, each with the symmetry that it nearly had, and the best once more with no symmetry and a bond stretched. The lowest, and up to three others that might be lower at this concentration, were then relaxed in this cell. A form with less symmetry is taken only if it's lower by about 0.03 eV. In r²SCAN, a dopant whose valence differs from the replaced atom's began with a moment, and unless one is given lost it, or was lower without it. A hybrid's own relaxation, which wasn't run, might trap a carrier that this leaves free.", "site": "N site, beside 4 Ga", "point_group": "3m", "keeps_the_site's_symmetry": true, "dopant's_move_ang": 0.01, "bonds_ang": ["Ga 2.301", "Ga 2.301", "Ga 2.301", "Ga 2.320"], "the_replaced_atom's_bonds_ang": ["Ga 1.946", "Ga 1.946", "Ga 1.946", "Ga 1.954"], "atoms_near_the_dopant_ang": ["Se 0.000 0.000 0.000", "Ga 0.000 2.161 0.791", "Ga -1.871 -1.080 0.791", "Ga 1.871 -1.080 0.791", "Ga 0.000 0.000 -2.320"]}, "lattice_strain": {"method": "r²SCAN in VASP 6.6.1 (our patched build): the doped cell's stress, less the undoped cell's and corrected for the plane waves' cutoff and the forces left on its atoms, over the host's stiffness. This is the strain that would free the cell, to first order, averaged over the dopant's orientations. It includes the free carriers' own effect. The bands below are at the undoped lattice, and the gap's further change is the undoped host's under this strain, in r²SCAN.", "known_error": "Against measured lattices, for 17 dopants in Si, Ge, diamond, GaAs, GaSb and two oxides, the median error in the strain over the dopants' density was 0.25 Å³, or 9%, with every sign right, which passed our check. In those oxides, Nb's in SrTiO₃ was 1% too large, and Sn's in In₂O₃ 37% too small. It has no layered host.", "mean_linear_strain_percent": 1.758, "by_axis_percent": {"across c": 1.564, "along c": 2.146}, "linear_strain_over_the_dopants'_density_ang3": 6.4, "gap's_further_change_eV": -0.385}, "bands": {"method": "Each method is a self-consistent run in VASP 6.6.1 (our patched build) on the structure above, with a Gaussian smearing of 0.08 eV and no spin–orbit coupling. Our own script unfolds its orbitals by projecting them on the host's Bloch states. A doped cell's band edge is where most of the weight of the host's edge state has gone, so the dopant's own states may lie in the gap beyond it. Where the dopant splits degenerate states, an edge or valley is the mean of those that fold onto one k-point of the cell. Changes are from the same cell with no dopant, and an edge's own shift is against the mean potential at the cores of the host's atoms beyond the dopant's neighbours. A share on an atom is that of the weight within all the atoms' spheres. Carriers count as free where over half of their orbital (or 35%, if that gives a whole number of them) lies on the host's few states nearest the edge, or nearly all on its nearest dozen, and the edge itself holds some. Two filled orbitals that share one such state evenly count as one. The plane waves reach 430 eV, with the PAW files Ga_d_GW, N_GW and Se_GW.", "known_error": "Which of a dopant's carriers are bound, and its own levels, weren't checked against measurements, and one dopant in a cell can't be a mixture of charge states. Mo on 6.25% of In₂O₃'s In sites has no free electrons here in HSE06, though measured Mo-doped films have 2 to 5×10²⁰ cm⁻³. In our tests on F in ZnO and Al in Si, a cutoff of 620 eV with finer grids moved the meta-GGAs' change of gap, Fermi level and mass by at most 1%. For Al in 54 atoms of Si, a finer k-mesh moved HSE06's by 3%, 1% and under 1%. The array's shape matters. For 147 dopants in two shapes of cell, scaled to one concentration, r²SCAN's change of gap differed by a median of 0.012 eV (28% of it), and for one in ten by over 0.04 eV, or more than its own size. ", "HSE06, a screened hybrid": {"k_mesh": "3×3×3, through Γ", "spin": "It was run without spin.", "outcome": "The dopant mixes so strongly with the host's conduction band that its electrons are neither clearly free nor clearly bound, so they are given no number, Fermi level or mass.", "undoped_gap_eV": 3.199, "conduction_edge": {"note": "It isn't well defined, since the dopant spreads its weight over levels that lie well apart.", "split_between": [{"shift_eV": -0.657, "weight_percent": 62}, {"shift_eV": 0.988, "weight_percent": 30}]}, "valence_edge": {"shift_eV": 0.319, "weight_kept_percent": 54, "on_the_dopant_percent": 28.0, "split_between": [{"shift_eV": -0.367, "weight_percent": 40}, {"shift_eV": 0.319, "weight_percent": 54}]}}, "r²SCAN, a meta-GGA": {"k_mesh": "6×6×6, shifted off Γ", "spin": "It was run without spin.", "outcome": "The dopant mixes so strongly with the host's conduction band that its electrons are neither clearly free nor clearly bound, so they are given no number, Fermi level or mass.", "undoped_gap_eV": 2.327, "conduction_edge": {"note": "It isn't well defined, since the dopant spreads its weight over levels that lie well apart.", "split_between": [{"shift_eV": -0.417, "weight_percent": 68}, {"shift_eV": 1.054, "weight_percent": 24}]}, "valence_edge": {"shift_eV": 0.249, "weight_kept_percent": 59, "on_the_dopant_percent": 25.0, "split_between": [{"shift_eV": -0.352, "weight_percent": 35}, {"shift_eV": 0.249, "weight_percent": 59}]}}, "TASK, a meta-GGA made for band gaps": {"k_mesh": "6×6×6, shifted off Γ", "spin": "It was run without spin.", "outcome": "The dopant mixes so strongly with the host's conduction band that its electrons are neither clearly free nor clearly bound, so they are given no number, Fermi level or mass.", "undoped_gap_eV": 2.987, "conduction_edge": {"note": "It isn't well defined, since the dopant spreads its weight over levels that lie well apart.", "split_between": [{"shift_eV": -0.641, "weight_percent": 59}, {"shift_eV": 0.969, "weight_percent": 32}]}, "valence_edge": {"shift_eV": 0.254, "weight_kept_percent": 60, "on_the_dopant_percent": 24.0, "split_between": [{"shift_eV": -0.371, "weight_percent": 34}, {"shift_eV": 0.254, "weight_percent": 60}]}}, "LAK, a meta-GGA made for gaps and bonding": {"k_mesh": "6×6×6, shifted off Γ", "spin": "It was run without spin.", "outcome": "The dopant mixes so strongly with the host's conduction band that its electrons are neither clearly free nor clearly bound, so they are given no number, Fermi level or mass.", "undoped_gap_eV": 2.704, "conduction_edge": {"note": "It isn't well defined, since the dopant spreads its weight over levels that lie well apart.", "split_between": [{"shift_eV": -0.539, "weight_percent": 62}, {"shift_eV": 0.993, "weight_percent": 29}]}, "valence_edge": {"shift_eV": 0.234, "weight_kept_percent": 60, "on_the_dopant_percent": 24.0, "split_between": [{"shift_eV": -0.359, "weight_percent": 34}, {"shift_eV": 0.234, "weight_percent": 60}]}}}, "run_times": ["PBEsol relaxation of a doped cell in VASP, 6 runs (72 atoms): 153 to 359 s each on 8 vCPUs (AMD EPYC, Intel Xeon).", "r²SCAN relaxation of a doped cell in VASP, 3 runs (72 atoms): 1,170 to 3,067 s each on 32 vCPUs (AMD EPYC).", "r²SCAN relaxation of a doped cell in VASP (32 atoms): 1,192 s on 16 vCPUs (AMD EPYC).", "r²SCAN bands of the doped cell in VASP (32 atoms): 598 s on 16 vCPUs (AMD EPYC).", "r²SCAN stress of the doped cell in VASP (32 atoms): 1,010 s on 16 vCPUs (AMD EPYC).", "r²SCAN stress of the undoped cell in VASP (32 atoms): 796 s on 16 vCPUs (AMD EPYC).", "r²SCAN bands of the undoped cell in VASP (32 atoms): 345 s on 16 vCPUs (AMD EPYC).", "r²SCAN bands of the undoped cell with carriers in a uniform background in VASP (32 atoms): 261 s on 16 vCPUs (AMD EPYC).", "TASK bands of the doped cell in VASP (32 atoms): 790 s on 16 vCPUs (AMD EPYC).", "TASK bands of the undoped cell in VASP (32 atoms): 680 s on 16 vCPUs (AMD EPYC).", "LAK bands of the doped cell in VASP (32 atoms): 540 s on 16 vCPUs (AMD EPYC).", "LAK bands of the undoped cell in VASP (32 atoms): 426 s on 16 vCPUs (Intel Xeon).", "HSE06 bands of the doped cell in VASP (32 atoms): 3,249 s on 32 vCPUs (AMD EPYC).", "HSE06 bands of the undoped cell in VASP (32 atoms): 2,737 s on 32 vCPUs (AMD EPYC).", "HSE06 bands of the undoped cell with carriers in a uniform background in VASP (32 atoms): 2,356 s on 32 vCPUs (AMD EPYC)."]}